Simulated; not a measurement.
{"formula": "MgGa2Se4", "space_group": "R-3m", "property": "one free layer's structure and bands, and the energy to peel it off the crystal", "method": {"name": "r²SCAN+rVV10, with HSE06 for the gap that is marked so", "program": "dft", "known_error": "In our tests its exfoliation energies lay within the wide scatter of measurements for three crystals and 35% under the one measurement for a fourth, the gaps of 11 monolayers were on average a fifth narrower than tunnelling spectra give on a substrate (which itself narrows them), and the ionisation energies of three dichalcogenides were within 0.15 eV of the usual values on a substrate, so that with the narrow gaps their affinities came out 0.4 to 0.6 eV too large, while wide-gap BN's ionisation energy was 1.5 eV too small. Those tests were all without HSE06."}, "notes": ["The layer's values leave out spin–orbit coupling.", "The shortest contact between the crystal's layers is Se–Se.", "The layer was relaxed with about 14 Å of vacuum between its images, keeping its symmetry, and wasn't tested for distortions or unstable vibrations. Its cell is converged to about 0.3% by its stress, with any steps made between relaxations in fixed cells.", "The space group and the ground state are the bulk crystal's, as are the sizes of the errors in the later notes, though their warnings about the method hold for the layer too."], "caution": "Some of these results are doubtful; see the notes after them.", "structure": {"free_layer": {"layer_group_in_its_standard_setting": "p-3m1", "cell": {"a": 3.885, "b": 3.885, "gamma": 120.0}, "columns": ["element", "x", "y", "height_Å"], "atoms": [["Mg", 0.0, 0.0, 0.0], ["Ga", 0.3333, 0.6667, -3.718], ["Ga", 0.6667, 0.3333, 3.718], ["Se", 0.0, 0.0, -4.798], ["Se", 0.3333, 0.6667, -1.411], ["Se", 0.6667, 0.3333, 1.411], ["Se", 0.0, 0.0, 4.798]], "relaxed_in": "r²SCAN+rVV10"}, "bulk_crystal": {"cell": {"a": 3.885, "c": 38.583}, "sites": [["Mg", "3a", 0, 0, 0], ["Ga", "6c", 0, 0, 0.237], ["Se", "6c", 0, 0, 0.1243], ["Se", "6c", 0, 0, 0.2968]], "relaxed_in": "r²SCAN+rVV10", "starting_structure": "a calculated one from the Alexandria database"}}, "values": {"exfoliation_energy_meV_per_Å2": 15.6, "exfoliation_energy_meV_per_atom": 29, "layer_band_gap_eV": 1.05, "layer_gap_is_direct": true, "layer_valence_top_at": "Γ", "layer_conduction_bottom_at": "Γ", "layer_band_gap_hse06_eV": 1.52, "layer_ionisation_energy_eV": 5.28, "layer_electron_affinity_eV": 4.23, "layer_magnetic_order": "none", "layer_thickness_between_outermost_nuclei_Å": 9.6, "layer_strain_when_freed_percent": 0.0, "layer_spacing_in_the_crystal_Å": 12.86, "shortest_contact_between_layers_Å": 3.96}, "ground_state": {"method": "r²SCAN+rVV10", "program": "dft", "energy_above_hull_meV_per_atom": 11, "magnetic_order": "none"}, "notes_on_the_results": {"notes": ["Where the edges lie is less sure than the gap, since other valleys may come close.", "In HSE06, by the DFT code, at the same positions and without spin–orbit coupling, the layer's gap is 1.52 eV, direct or nearly so. The crystal's gap in HSE06 is 1.26 eV.", "The remaining notes are on the crystal's structure and ground state.", "The crystal lies 11 meV per atom above another structure of this formula, one built by analogy with a form of ZnGa₂Se₄, in space group I-4.", "At its size, the gap in r²SCAN+rVV10 is typically 20 to 40% too narrow, by our tests, and can be under half the real one."]}, "run_times": {"this_property": ["r²SCAN+rVV10 single point, 5 runs (7 atoms): from 7 s (64 k-points, cell with vacuum) to 13 s (192 k-points) on 4 vCPUs (AMD EPYC), summing to 50 s.", "r²SCAN+rVV10 single point (7 atoms, 192 k-points): 9 s on 16 vCPUs (AMD EPYC).", "r²SCAN+rVV10 relaxation in a fixed cell, 2 runs (7 atoms, 64 k-points, cell with vacuum): 9 s (4 steps) and 13 s (5 steps) on 4 vCPUs (AMD EPYC).", "r²SCAN+rVV10 single point with band energies, 6 runs (7 atoms, 36 k-points, cell with vacuum): from 8 s (bands at 12 k-points) to 15 s (bands at 50 k-points) on 4 vCPUs (AMD EPYC), summing to 62 s.", "HSE06 single point, 2 runs (7 atoms, 98 k-points): 11 s and 14 s (cell with vacuum) on 16 vCPUs (AMD EPYC).", "Together these used 18 vCPU-minutes."]}}